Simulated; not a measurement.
{"formula": "SrNiReO6", "space_group": "C2", "property": "magnetic ordering temperature, exchange couplings and magnons", "method": {"name": "r²SCAN+U (U = 2.4 eV on Ni) fit to collinear orders' energies, with a classical Monte Carlo", "program": "The DFT code and UppASD 6.0.2", "known_error": "On oxides and fluorides with a U it was mostly too low, and came within a quarter of the measured ordering temperature for 7 of 9 in our first test but only 1 of 11 in a second, where it gave 0.1 to 2 times the measured one, and it was far too high for a ferromagnetic iodide."}, "notes": ["These values belong to the calculated collinear order, which may well not be the real one, and another order would have others.", "The couplings are from the energies of collinear orders, with the relaxed crystal held. 20 runs were made, in cells of up to 36 atoms. The k-meshes have 18 to 60 points.", "The Curie–Weiss temperature is much rougher than an ordering temperature, and can have the wrong sign where couplings compete.", "A coupling's neighbours are the number of such pairs that an atom of its first site has, on average.", "With the same couplings, quantum spins S would have mean-field and Curie–Weiss temperatures (S + 1)/S times as large as these classical ones.", "With a U the couplings and magnons may still be too strong. Classical spins order too low, which can hide that in the temperature.", "The values leave out spin–orbit coupling.", "The remaining notes are on the crystal's structure and ground state.", "In our tests on oxides, the gap in r²SCAN with a U missed measured ones by 0.5 eV on average, and was about as often too wide as too narrow.", "r²SCAN+U can choose the wrong magnetic order, or give one to a crystal that really has none."], "caution": "The crystal's structure or ground state is in some doubt; see the notes after the results.", "values": {"curie_temperature_K": 2.3, "mean_field_temperature_K": 5.4, "curie_weiss_temperature_K": 5.4, "model_keeps_the_order": true, "magnon_bandwidth_meV": 5.3, "spin_wave_stiffness_meV_Å2": 4.7, "exchange_stiffness_pJ_per_m": 0.02, "mean_spins_with_what_they_induce_μB": {"Ni": 1.0}, "chief_couplings": [{"pair": "Ni–Ni", "distance_Å": 5.06, "neighbours": 4, "J_meV": 0.03}, {"pair": "Ni–Ni", "distance_Å": 5.2, "neighbours": 2, "J_meV": 0.61}, {"pair": "Ni–Ni", "distance_Å": 5.32, "neighbours": 2, "J_meV": 0.01}, {"pair": "Ni–Ni", "distance_Å": 7.26, "neighbours": 4, "J_meV": 0.01}]}, "structure": {"cell": {"a": 5.205, "b": 8.668, "c": 5.317, "beta": 92.24}, "sites": [["Sr", "2a", 0, 0, 0], ["Ni", "2b", 0, 0.6777, 0.5], ["Re", "2b", 0, 0.3395, 0.5], ["O", "4c", 0.1162, 0.5144, 0.696], ["O", "4c", 0.1731, 0.2141, 0.7203], ["O", "4c", 0.1975, 0.8264, 0.6847]], "relaxed_in": "r²SCAN+U (U = 2.4 eV on Ni)", "starting_structure": "a calculated one from the Alexandria database"}, "ground_state": {"method": "r²SCAN+U", "program": "dft", "energy_above_hull_meV_per_atom": 87, "magnetic_order": "ferromagnetic", "kind_of_order_is_decided_in_this_method": false}, "notes_on_the_results": {"notes": ["They are fitted to E = −Σ J e·e over pairs of unit vectors, so a positive J favours parallel spins. There are 7 couplings, out to 7.6 Å, which take in those of longer bonds. Of the couplings, 3 are too small to tell from none, and taken as none. The fit misses the energies by 0.01 meV per spin, where those energies span 1.3 meV per spin.", "All of one atom's couplings add up to: Ni +1.39 meV.", "In the model this order is stable against every small turn, so no spiral, canting or other order lies lower.", "The magnons are from linear spin-wave theory without anisotropy. Their stiffness is the geometric mean of three principal values that run from 1.1 to 34 meV Å².", "The remaining notes are on the crystal's structure and ground state.", "The magnetic order is undecided, since the lowest states are too close to rank with confidence.", "The gap depends on the order: in r²SCAN+U and on the same k-points, another state, with opposed spins and no net moment, has a gap that is 0.11 eV wider."]}, "run_times": {"this_property": ["r²SCAN+U single point, 6 runs (18 atoms, spin-polarised): from 42 s (42 k-points) to 78 s (40 k-points) on 4 vCPUs (Intel Xeon), summing to 6.5 min.", "r²SCAN+U single point, 14 runs (spin-polarised): from 19 s (18 atoms, 50 k-points) to 74 s (36 atoms, 24 k-points) on 16 vCPUs, summing to 8.7 min.", "UppASD, classical Heisenberg Monte Carlo temperature scan with the model's ground state and spin waves (1 spin and 6 couplings per cell, supercells of some thousands of spins): 21 s on 16 vCPUs (AMD EPYC).", "Together these used 2.8 vCPU-hours."]}}